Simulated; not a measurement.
{"formula": "SiC", "space_group": "P3m1", "property": "a calculation that gave no result", "of": {"calculation": "a switching path"}, "method": {"name": "a switching path, for the crystal as relaxed in r²SCAN", "program": "Our DFT code for the ground state"}, "notes": ["The remaining notes are on the crystal's structure and ground state.", "The gap in r²SCAN is typically 20 to 30% too narrow, by our tests."], "caution": "The crystal's structure or ground state is in some doubt; see the notes after the results.", "structure": {"cell": {"a": 3.078, "c": 45.335}, "sites": [["Si", "1a", 0, 0, 0], ["Si", "1a", 0, 0, 0.1111], ["Si", "1a", 0, 0, 0.2223], ["Si", "1a", 0, 0, 0.3334], ["Si", "1a", 0, 0, 0.4445], ["Si", "1a", 0, 0, 0.5556], ["Si", "1a", 0, 0, 0.6668], ["Si", "1a", 0, 0, 0.7779], ["Si", "1b", "1/3", "2/3", 0.0556], ["Si", "1b", "1/3", "2/3", 0.2778], ["Si", "1b", "1/3", "2/3", 0.5001], ["Si", "1b", "1/3", "2/3", 0.7224], ["Si", "1b", "1/3", "2/3", 0.889], ["Si", "1c", "2/3", "1/3", 0.1667], ["Si", "1c", "2/3", "1/3", 0.389], ["Si", "1c", "2/3", "1/3", 0.6112], ["Si", "1c", "2/3", "1/3", 0.8334], ["Si", "1c", "2/3", "1/3", 0.9445], ["C", "1a", 0, 0, 0.0417], ["C", "1a", 0, 0, 0.1528], ["C", "1a", 0, 0, 0.2639], ["C", "1a", 0, 0, 0.375], ["C", "1a", 0, 0, 0.4862], ["C", "1a", 0, 0, 0.5973], ["C", "1a", 0, 0, 0.7084], ["C", "1a", 0, 0, 0.8196], ["C", "1b", "1/3", "2/3", 0.0974], ["C", "1b", "1/3", "2/3", 0.3196], ["C", "1b", "1/3", "2/3", 0.5419], ["C", "1b", "1/3", "2/3", 0.7641], ["C", "1b", "1/3", "2/3", 0.9308], ["C", "1c", "2/3", "1/3", 0.2085], ["C", "1c", "2/3", "1/3", 0.4308], ["C", "1c", "2/3", "1/3", 0.653], ["C", "1c", "2/3", "1/3", 0.8751], ["C", "1c", "2/3", "1/3", 0.9862]], "relaxed_in": "r²SCAN", "starting_structure": "a calculated one from the Materials Project"}, "ground_state": {"method": "r²SCAN", "program": "our DFT code", "energy_above_hull_meV_per_atom": 0, "magnetic_order": "none"}, "notes_on_the_results": {"notes": ["The polarisation would be the change from a reference, a non-polar structure halfway to the reversed crystal, and each near one that DFT was given couldn't be relaxed, or changed too far as it relaxed. The search went on to far references, which take a large shear, or a shift of over 1.2 Å for some atom or 0.56 Å as a root mean square. A far one, in space group R-3m, lies 44.7 meV per atom above the crystal. It gives no polarisation, since on the way to it the gap closes, or falls under 0.15 eV, in r²SCAN (whose gaps are usually too narrow). Of two far references that were found, DFT was given only the one that a learned potential, PET-OMat, chose after relaxing each itself. No value here is the potential's.", "The remaining notes are on the crystal's structure and ground state.", "Another structure of this formula is level with the crystal within the error of its estimate. The estimate rests on a stored DFT result in VASP's r²SCAN, shifted by a fit to the scale of our DFT code's r²SCAN. Only the shift depends on a structure that a learned potential relaxed."]}, "run_times": {"this_calculation": ["Our DFT code, r²SCAN relaxation, 12 runs (36 atoms): from 13 s (64 k-points, 2 steps) to 80 s (64 k-points, 20 steps) on 16 vCPUs (AMD EPYC), summing to 8.6 min.", "Our DFT code, r²SCAN single point, 3 runs (36 atoms, 256 k-points): 32 to 40 s each on 16 vCPUs (AMD EPYC), summing to 1.8 min.", "The learned potential PET-OMat, screening of polarisation-switching paths (36 atoms, 2 paths): 35 s on 4 vCPUs (Intel Xeon).", "Our DFT code, r²SCAN single point with band energies, 2 runs (36 atoms, 64 k-points): 20 s (bands at 66 k-points) and 20 s (bands at 50 k-points) on 16 vCPUs (AMD EPYC).", "Our DFT code, r²SCAN single point with Berry-phase polarisation, 5 runs (36 atoms, 162 k-points): 92 s to 2.5 min each on 16 vCPUs (AMD EPYC), summing to 11 min.", "Our DFT code, r²SCAN single point with Berry-phase polarisation, stopped by an error, 2 runs (36 atoms, 162 k-points): 69 to 78 s each on 16 vCPUs (AMD EPYC).", "Together these used 6.5 vCPU-hours."]}}